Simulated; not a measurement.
{"formula": "ZrMn3P2", "space_group": "C2/m", "property": "magnetic ground state among collinear orders", "method": {"name": "r²SCAN", "program": "dft", "known_error": "On metals of V to Ni other than oxides and halides in our tests, it told rightly whether a magnet has a net moment or is an antiferromagnet in 82 of 96, made strong magnets' net moments 14% too large on average, and gave moments to 13 of 22 that have no magnetic order. Its competing phases and elements may have used any of our builds. Put on one zero, their energies agreed within 0.13 meV per atom in nine of ten, but about one magnetic run in fifty ended in another state."}, "notes": ["The moments are spins alone, and a site's is that within a sphere whose radius is about 0.4 of its atom's shortest bond.", "A label such as Zr1 counts that element's sites, in the structure's order.", "The polarisation is averaged over about 0.1 eV.", "Moments that are too large can reverse the polarisation's sign, as they do in iron.", "In our tests r²SCAN made most magnetic metals' net moments too large, a few by over half. A weak moment can be several times too large, and even a large one may not be real."], "caution": "Some of these results are doubtful; see the notes after them.", "structure": {"cell": {"a": 15.359, "b": 3.556, "c": 9.332, "beta": 106.53}, "sites": [["Zr", "2a", 0, 0, 0], ["Zr", "4i", 0.1511, 0, 0.6991], ["Mn", "2d", 0, 0.5, 0.5], ["Mn", "4i", 0.0449, 0, 0.3477], ["Mn", "4i", 0.2139, 0, 0.4006], ["Mn", "4i", 0.3211, 0, 0.0296], ["Mn", "4i", 0.38, 0, 0.7874], ["P", "4i", 0.2028, 0, 0.1482], ["P", "4i", 0.3596, 0, 0.5278], ["P", "4i", 0.4595, 0, 0.2086]], "relaxed_in": "r²SCAN", "starting_structure": "a calculated one from the Alexandria database"}, "values": {"magnetic_order": "ferrimagnetic", "kind_of_order_is_decided_in_this_method": true, "net_moment_μB_per_formula_unit": 3.14, "magnetisation_T": 0.45, "site_moments_μB": {"Zr1": -0.19, "Zr2": -0.08, "Mn1": 2.1, "Mn2": 2.29, "Mn3": 1.95, "Mn4": -2.89, "Mn5": 2.47, "P2": -0.08}, "spin_polarisation_at_fermi_level_percent": 27, "list_of_orders": [{"order": "the ground state's order (spins opposed in none of the Mn1–Mn2 pairs at 2.48 Å, none of the Mn3–Mn3 pairs at 2.58 Å, none of the Mn3–Mn5 pairs at 2.58 Å, all of the Mn4–Mn5 pairs at 2.62 Å and none of the Mn4–Mn4 pairs at 2.69 Å)", "energy_meV_per_magnetic_atom": -46}, {"order": "spins opposed in none of the Mn1–Mn2 pairs at 2.48 Å, none of the Mn3–Mn3 pairs at 2.58 Å, none of the Mn3–Mn5 pairs at 2.58 Å, none of the Mn4–Mn5 pairs at 2.62 Å and all of the Mn4–Mn4 pairs at 2.69 Å", "energy_meV_per_magnetic_atom": -19.5}, {"order": "spins opposed in all of the Mn1–Mn2 pairs at 2.48 Å, none of the Mn3–Mn3 pairs at 2.58 Å, none of the Mn3–Mn5 pairs at 2.58 Å, all of the Mn4–Mn5 pairs at 2.62 Å and none of the Mn4–Mn4 pairs at 2.69 Å", "energy_meV_per_magnetic_atom": -14.4}, {"order": "parallel spins", "energy_meV_per_magnetic_atom": 0}]}, "ground_state": {"method": "r²SCAN", "program": "dft", "energy_above_hull_meV_per_atom": 68}, "notes_on_the_results": {"notes": ["By their coarse meshes of k-points, the list's energies can be several meV off.", "Spins are parallel out to 2.63 Å, and opposed in all of the Mn4–Mn5 pairs at 2.66 Å and in none of the Mn4–Mn4 pairs at 2.75 Å.", "This is the lowest state found from 67 collinear starts. The list's distances and energies, per Mn, are from rougher runs with fewer k-points, on the structure relaxed from parallel spins. With the two compared states relaxed and with the full k-points, this state lies 54 meV per Mn below parallel spins. The list leaves out further states, from −8.5 up."]}}